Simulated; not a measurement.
{"material": "amorphous Ta₀.₆Al₀.₄O₂.₁ on SiGe", "family": "amorphous insulators on silicon, germanium and other cubic channels", "design": {"channel": "SiGe", "host": "Ta", "guest": "Al", "share": 0.4, "nitrogen": 0}, "what": "one periodic stack of amorphous Ta₀.₆Al₀.₄O₂.₁ and SiGe(001), with two interfaces", "formula": "Al16Ta24Ge44O100Si44", "method": "A stack is periodic, with two abrupt interfaces on SiGe(001), and has no native oxide, interlayer, hydrogen or fixed charge. The insulator has just enough extra anions to take the electrons of the faces' cut bonds. The channel is an unstrained, ordered cell of eight atoms, and not a random alloy. The insulator was melted and quenched between the faces by the learned potential PET-MAD, with every mass set to 25 u, under restraints that keep the channel whole, its back bonds free of anions, the anions apart and the film unpolarised. Then r²SCAN relaxed it for up to about eight steps at one k-point, with the channel's inner planes held, and lined up the two sides by the potentials at their atoms. The insulator's edges are medians over 6 cells of the glass alone, which PET-MAD quenched and r²SCAN relaxed. They are from PBE0 with 1/ε∞ of exact exchange, in one snapshot of PET-MAD's zero-point and 300 K vibrations. The channel's edges are HSE06's at r²SCAN's lattice, with the valence edge raised as spin–orbit coupling raises r²SCAN's. The code is our DFT code, but for the channel's lattice and spin–orbit shift and the glass's ε∞, which are VASP's.", "check_against_measurements": {"summary": "This method failed its check, against internal photoemission from one group on 12 channels and photoemission from seven groups on silicon. Between channels, a change in the insulator's conduction edge over the channel's valence edge was 0.68 eV off (root mean square), where 0.5 was allowed and predicting no change gives 0.70. A change of insulator was 0.69 eV off for electrons, against 0.64, and 0.87 for holes, against 0.92. Without silica, both were about twice as far off as predicting no change. Against internal photoemission, the conduction edges of insulators other than silica lay 0.5 eV too low on silicon, on average, and 0.5 eV too high on germanium. Barriers for holes were 0.7 eV too high on average, and Al₂O₃'s and HfO₂'s on silicon 0.9 to 2.3 eV too high. Nine of the alloy channels weren't compared, SiGe among them. The channel's gap, which the barrier for electrons subtracts, is unchecked, as are the density, the permittivity and the bonds.", "properties": {}}, "caveats": ["The potential feels no long-range field, and it sets where the ions near the interface end up, and so the interface's dipole. Melting eight pairs again in r²SCAN moved their mean barriers by up to 0.7 eV, and the standard errors leave that out.", "A stack has a gap if r²SCAN gives it over 0.3 eV at its one k-point. The others are averaged in, and the mean is unsound if they are the majority.", "By our own rule, a cell is partly crystallised if its cations' strongest Bragg peak is over half a perfect crystal's. Glassy ones have 0.15 to 0.4 of it, and some lie between.", "The hybrid's gaps of these glasses can miss those of real films by about 2 eV either way. Silica's is 9.9 eV against a measured 8.9 (Afanas'ev and Stesmans, 2000)."], "this_stack": {"electron_barrier_ev": 0.814, "hole_barrier_ev": 4.675, "r2scan_gap_at_one_k_point_ev": 0.717}, "mean_of_all_stacks": {"electron_barrier_ev": 1.438, "hole_barrier_ev": 4.049, "percent_with_a_gap": 100.0}, "partly_crystallised": false, "strongest_bragg_peak_of_the_cations": 0.227, "mean_atom_of_the_channel_faces": {"bonds_to_insulator_anions": 2.062, "bonds_to_insulator_cations": 0.0, "bonds_along_the_face": 0.0, "share_with_under_four_bonds": 0.0}, "largest_force_left_ev_angstrom": 0.26, "quench_ps": 13.8, "structure_from_learned_potential": {"lattice_angstrom": [[11.106, 0.0, 0.0], [0.0, 11.106, 0.0], [0.0, 0.0, 34.787]], "sites_fractional": [["Si", 0.9727, 0.9774, 0.3992], ["Ge", 0.2669, 0.2748, 0.3944], ["Si", 0.0379, 0.5219, 0.3965], ["Ge", 0.2382, 0.7404, 0.3989], ["Si", 0.5178, 0.0122, 0.4004], ["Ge", 0.7242, 0.2222, 0.394], ["Si", 0.4775, 0.4759, 0.4008], ["Ge", 0.7686, 0.7682, 0.3975], ["Si", 0.1249, 0.3807, 0.355], ["Ge", 0.3811, 0.12, 0.3598], ["Si", 0.1175, 0.876, 0.3601], ["Ge", 0.3839, 0.6257, 0.3608], ["Si", 0.6156, 0.3754, 0.3597], ["Ge", 0.8792, 0.1194, 0.3575], ["Si", 0.6188, 0.875, 0.3594], ["Ge", 0.8839, 0.6213, 0.3605], ["Si", 0.0023, 0.249, 0.3191], ["Ge", 0.2448, 0.0006, 0.3207], ["Si", 0.002, 0.7493, 0.3194], ["Ge", 0.2534, 0.5064, 0.3183], ["Si", 0.5009, 0.2486, 0.3191], ["Ge", 0.7452, 0.998, 0.3187], ["Si", 0.5035, 0.7484, 0.3198], ["Ge", 0.7468, 0.5003, 0.3212], ["Si", 0.1223, 0.125, 0.2794], ["Ge", 0.3778, 0.375, 0.2794], ["Si", 0.1223, 0.625, 0.2794], ["Ge", 0.3778, 0.875, 0.2794], ["Si", 0.6223, 0.125, 0.2794], ["Ge", 0.8778, 0.375, 0.2794], ["Si", 0.6223, 0.625, 0.2794], ["Ge", 0.8778, 0.875, 0.2794], ["Si", 0.0027, 0.0, 0.2394], ["Ge", 0.2472, 0.25, 0.2394], ["Si", 0.0027, 0.5, 0.2394], ["Ge", 0.2472, 0.75, 0.2394], ["Si", 0.5027, 0.0, 0.2394], ["Ge", 0.7472, 0.25, 0.2394], ["Si", 0.5027, 0.5, 0.2394], ["Ge", 0.7472, 0.75, 0.2394], ["Si", 0.1223, 0.375, 0.1995], ["Ge", 0.3778, 0.125, 0.1995], ["Si", 0.1223, 0.875, 0.1995], ["Ge", 0.3778, 0.625, 0.1995], ["Si", 0.6223, 0.375, 0.1995], ["Ge", 0.8778, 0.125, 0.1995], ["Si", 0.6223, 0.875, 0.1995], ["Ge", 0.8778, 0.625, 0.1995], ["Si", 0.0027, 0.25, 0.1596], ["Ge", 0.2472, 0.0, 0.1596], ["Si", 0.0027, 0.75, 0.1596], ["Ge", 0.2472, 0.5, 0.1596], ["Si", 0.5027, 0.25, 0.1596], ["Ge", 0.7472, 0.0, 0.1596], ["Si", 0.5027, 0.75, 0.1596], ["Ge", 0.7472, 0.5, 0.1596], ["Si", 0.1223, 0.125, 0.1197], ["Ge", 0.3778, 0.375, 0.1197], ["Si", 0.1223, 0.625, 0.1197], ["Ge", 0.3778, 0.875, 0.1197], ["Si", 0.6223, 0.125, 0.1197], ["Ge", 0.8778, 0.375, 0.1197], ["Si", 0.6223, 0.625, 0.1197], ["Ge", 0.8778, 0.875, 0.1197], ["Si", 0.0037, 0.0065, 0.0762], ["Ge", 0.2424, 0.2517, 0.078], ["Si", 0.9999, 0.5031, 0.0801], ["Ge", 0.2436, 0.7542, 0.0789], ["Si", 0.4926, 0.0118, 0.0825], ["Ge", 0.7449, 0.2559, 0.0784], ["Si", 0.5026, 0.5002, 0.0797], ["Ge", 0.7458, 0.7531, 0.0795], ["Si", 0.1049, 0.3694, 0.0403], ["Ge", 0.3775, 0.1278, 0.0374], ["Si", 0.1247, 0.88, 0.0348], ["Ge", 0.3848, 0.6318, 0.042], ["Si", 0.6115, 0.3757, 0.0367], ["Ge", 0.886, 0.1478, 0.0371], ["Si", 0.618, 0.8937, 0.0468], ["Ge", 0.8822, 0.6351, 0.0388], ["Si", 0.9466, 0.2686, 0.9797], ["Ge", 0.2901, 0.971, 0.9942], ["Si", 0.025, 0.7342, 0.9962], ["Ge", 0.2309, 0.5172, 0.0084], ["Si", 0.5116, 0.2321, 0.9949], ["Ge", 0.7262, 0.0319, 0.0056], ["Si", 0.5001, 0.7758, 0.0072], ["Ge", 0.7559, 0.4968, 0.0002], ["O", 0.5002, 0.4521, 0.5648], ["Ta", 0.9832, 0.0278, 0.8479], ["O", 0.7349, 0.5511, 0.9493], ["O", 0.7933, 0.3333, 0.8971], ["Ta", 0.1976, 0.6921, 0.8581], ["Ta", 0.5906, 0.5901, 0.5682], ["O", 0.9547, 0.6401, 0.7479], ["O", 0.1418, 0.0028, 0.8317], ["O", 0.3841, 0.8619, 0.6853], ["Ta", 0.6341, 0.4839, 0.7503], ["O", 0.0655, 0.3327, 0.9614], ["O", 0.795, 0.5053, 0.794], ["O", 0.8289, 0.1079, 0.7297], ["O", 0.6163, 0.1358, 0.9828], ["O", 0.6141, 0.0733, 0.8311], ["O", 0.2793, 0.7867, 0.4443], ["Ta", 0.3867, 0.257, 0.9053], ["Ta", 0.8793, 0.6461, 0.6141], ["O", 0.0084, 0.7425, 0.5893], ["O", 0.3097, 0.2606, 0.5704], ["O", 0.9991, 0.5224, 0.6001], ["O", 0.906, 0.3879, 0.7298], ["O", 0.7209, 0.718, 0.4444], ["Ta", 0.1444, 0.4358, 0.9247], ["Al", 0.8358, 0.4578, 0.9214], ["O", 0.4594, 0.9594, 0.4382], ["Al", 0.85, 0.681, 0.71], ["O", 0.7823, 0.9392, 0.97], ["O", 0.2569, 0.9999, 0.7353], ["O", 0.4694, 0.9389, 0.61], ["O", 0.5487, 0.6982, 0.9059], ["O", 0.2358, 0.0206, 0.4759], ["O", 0.4085, 0.3784, 0.8716], ["Ta", 0.3606, 0.1246, 0.7352], ["Ta", 0.8753, 0.3712, 0.4625], ["O", 0.6027, 0.7144, 0.9817], ["O", 0.8295, 0.5805, 0.8781], ["O", 0.9823, 0.8723, 0.766], ["O", 0.6424, 0.7279, 0.8363], ["O", 0.6842, 0.9142, 0.7709], ["O", 0.2112, 0.2971, 0.9041], ["Ta", 0.1318, 0.5935, 0.5741], ["Ta", 0.5607, 0.4234, 0.6599], ["O", 0.7903, 0.7889, 0.626], ["Ta", 0.3797, 0.8548, 0.5651], ["O", 0.5346, 0.1822, 0.899], ["O", 0.2298, 0.7715, 0.5727], ["O", 0.4315, 0.2847, 0.9588], ["O", 0.1994, 0.2402, 0.4397], ["Al", 0.3452, 0.9648, 0.9026], ["O", 0.872, 0.8817, 0.4127], ["O", 0.7794, 0.2507, 0.4407], ["Al", 0.1162, 0.8494, 0.6012], ["Ta", 0.8413, 0.9594, 0.7565], ["O", 0.5888, 0.554, 0.6311], ["O", 0.5999, 0.4859, 0.8614], ["Ta", 0.2103, 0.8781, 0.6942], ["O", 0.1039, 0.2152, 0.6154], ["O", 0.8702, 0.0267, 0.8067], ["O", 0.9612, 0.1755, 0.8684], ["O", 0.7899, 0.4644, 0.4986], ["Ta", 0.1152, 0.1378, 0.4718], ["O", 0.4901, 0.7248, 0.5768], ["O", 0.7581, 0.5833, 0.5817], ["O", 0.6421, 0.9633, 0.6713], ["O", 0.907, 0.1664, 0.9493], ["O", 0.265, 0.4827, 0.958], ["Ta", 0.0149, 0.0991, 0.6458], ["Ta", 0.4902, 0.77, 0.8625], ["O", 0.4005, 0.8546, 0.9839], ["O", 0.871, 0.0177, 0.6416], ["O", 0.753, 0.0538, 0.899], ["O", 0.3894, 0.6386, 0.8469], ["Al", 0.7842, 0.9007, 0.6599], ["O", 0.6159, 0.6156, 0.5157], ["O", 0.9845, 0.5265, 0.9237], ["Al", 0.6699, 0.6941, 0.9379], ["O", 0.1513, 0.702, 0.8067], ["O", 0.1884, 0.2392, 0.8184], ["O", 0.378, 0.098, 0.7934], ["O", 0.1003, 0.0132, 0.683], ["O", 0.1151, 0.1467, 0.5285], ["O", 0.9837, 0.2565, 0.4819], ["O", 0.4387, 0.3504, 0.6339], ["Al", 0.0679, 0.7409, 0.7658], ["O", 0.3731, 0.3813, 0.4121], ["O", 0.3355, 0.4501, 0.8023], ["O", 0.2663, 0.5074, 0.5915], ["Al", 0.8443, 0.1913, 0.9041], ["Ta", 0.6822, 0.567, 0.465], ["Al", 0.4518, 0.4891, 0.8369], ["Ta", 0.4816, 0.9755, 0.6608], ["O", 0.1341, 0.6216, 0.4091], ["O", 0.2823, 0.0137, 0.9452], ["O", 0.191, 0.5374, 0.8794], ["O", 0.9375, 0.23, 0.6722], ["O", 0.8482, 0.3819, 0.9748], ["O", 0.2965, 0.0058, 0.57], ["O", 0.3051, 0.8241, 0.8792], ["O", 0.6214, 0.1095, 0.4094], ["Ta", 0.2128, 0.3609, 0.7847], ["O", 0.9513, 0.9354, 0.8903], ["O", 0.0839, 0.0017, 0.6006], ["O", 0.8908, 0.6141, 0.6669], ["O", 0.3262, 0.1026, 0.8756], ["O", 0.9982, 0.4495, 0.4344], ["O", 0.1118, 0.5583, 0.5261], ["Ta", 0.1942, 0.1423, 0.5743], ["O", 0.4035, 0.8659, 0.5137], ["O", 0.5132, 0.4689, 0.7106], ["O", 0.8316, 0.8434, 0.7069], ["O", 0.4617, 0.8687, 0.8129], ["Al", 0.3433, 0.908, 0.4675], ["Al", 0.6056, 0.0585, 0.8817], ["Ta", 0.5431, 0.9952, 0.7914], ["O", 0.5227, 0.0699, 0.7404], ["O", 0.2765, 0.2757, 0.7406], ["Al", 0.2623, 0.1038, 0.8296], ["O", 0.7203, 0.605, 0.7262], ["O", 0.0723, 0.4506, 0.7836], ["O", 0.7884, 0.7732, 0.9146], ["O", 0.1712, 0.8148, 0.6469], ["Al", 0.9356, 0.686, 0.9108], ["O", 0.7674, 0.4808, 0.4274], ["O", 0.7011, 0.3254, 0.6687], ["Al", 0.9312, 0.4933, 0.7664], ["Ta", 0.7151, 0.5742, 0.8392], ["O", 0.1658, 0.7587, 0.7267], ["O", 0.6847, 0.3242, 0.7457], ["Al", 0.3718, 0.3931, 0.5884], ["O", 0.9806, 0.7653, 0.9536], ["Al", 0.8287, 0.9269, 0.9235], ["O", 0.533, 0.527, 0.4411], ["O", 0.0194, 0.0452, 0.4378], ["O", 0.5523, 0.5276, 0.7942], ["Ta", 0.8149, 0.2696, 0.7078], ["O", 0.5036, 0.9346, 0.8902], ["O", 0.1286, 0.6325, 0.993], ["O", 0.0511, 0.7292, 0.8782], ["O", 0.3976, 0.1148, 0.6792]]}, "structure_after_r2scan": {"lattice_angstrom": [[11.106, 0.0, 0.0], [0.0, 11.106, 0.0], [0.0, 0.0, 34.787]], "sites_fractional": [["Si", 0.9732, 0.9753, 0.3984], ["Ge", 0.2687, 0.2738, 0.3949], ["Si", 0.0378, 0.5179, 0.3957], ["Ge", 0.2338, 0.7363, 0.399], ["Si", 0.5172, 0.0103, 0.4014], ["Ge", 0.7232, 0.2177, 0.3951], ["Si", 0.4769, 0.4737, 0.3998], ["Ge", 0.7706, 0.7682, 0.3986], ["Si", 0.1269, 0.3773, 0.3553], ["Ge", 0.3804, 0.1184, 0.3607], ["Si", 0.1177, 0.8732, 0.3601], ["Ge", 0.3825, 0.6258, 0.3613], ["Si", 0.617, 0.3713, 0.3603], ["Ge", 0.8783, 0.12, 0.3581], ["Si", 0.6195, 0.8728, 0.3609], ["Ge", 0.8819, 0.6196, 0.3613], ["Si", 0.0019, 0.2486, 0.3189], ["Ge", 0.2445, 0.9994, 0.3204], ["Si", 0.0003, 0.7479, 0.3193], ["Ge", 0.2535, 0.5052, 0.3182], ["Si", 0.4998, 0.2473, 0.3192], ["Ge", 0.7446, 0.9963, 0.319], ["Si", 0.5034, 0.7485, 0.3199], ["Ge", 0.746, 0.4985, 0.321], ["Si", 0.1223, 0.125, 0.2794], ["Ge", 0.3778, 0.375, 0.2794], ["Si", 0.1223, 0.625, 0.2794], ["Ge", 0.3778, 0.875, 0.2794], ["Si", 0.6223, 0.125, 0.2794], ["Ge", 0.8778, 0.375, 0.2794], ["Si", 0.6223, 0.625, 0.2794], ["Ge", 0.8778, 0.875, 0.2794], ["Si", 0.0027, 0.0, 0.2394], ["Ge", 0.2472, 0.25, 0.2394], ["Si", 0.0027, 0.5, 0.2394], ["Ge", 0.2472, 0.75, 0.2394], ["Si", 0.5027, 0.0, 0.2394], ["Ge", 0.7472, 0.25, 0.2394], ["Si", 0.5027, 0.5, 0.2394], ["Ge", 0.7472, 0.75, 0.2394], ["Si", 0.1223, 0.375, 0.1995], ["Ge", 0.3778, 0.125, 0.1995], ["Si", 0.1223, 0.875, 0.1995], ["Ge", 0.3778, 0.625, 0.1995], ["Si", 0.6223, 0.375, 0.1995], ["Ge", 0.8778, 0.125, 0.1995], ["Si", 0.6223, 0.875, 0.1995], ["Ge", 0.8778, 0.625, 0.1995], ["Si", 0.0027, 0.25, 0.1596], ["Ge", 0.2472, 0.0, 0.1596], ["Si", 0.0027, 0.75, 0.1596], ["Ge", 0.2472, 0.5, 0.1596], ["Si", 0.5027, 0.25, 0.1596], ["Ge", 0.7472, 0.0, 0.1596], ["Si", 0.5027, 0.75, 0.1596], ["Ge", 0.7472, 0.5, 0.1596], ["Si", 0.1223, 0.125, 0.1197], ["Ge", 0.3778, 0.375, 0.1197], ["Si", 0.1223, 0.625, 0.1197], ["Ge", 0.3778, 0.875, 0.1197], ["Si", 0.6223, 0.125, 0.1197], ["Ge", 0.8778, 0.375, 0.1197], ["Si", 0.6223, 0.625, 0.1197], ["Ge", 0.8778, 0.875, 0.1197], ["Si", 0.0059, 0.0026, 0.0769], ["Ge", 0.242, 0.2514, 0.0783], ["Si", 0.0028, 0.5, 0.0803], ["Ge", 0.2455, 0.7516, 0.0787], ["Si", 0.4952, 0.0076, 0.0826], ["Ge", 0.7472, 0.2517, 0.0785], ["Si", 0.5032, 0.4978, 0.0799], ["Ge", 0.7479, 0.7493, 0.08], ["Si", 0.0991, 0.3609, 0.0394], ["Ge", 0.3771, 0.1232, 0.038], ["Si", 0.125, 0.8763, 0.0341], ["Ge", 0.3819, 0.6231, 0.0413], ["Si", 0.611, 0.369, 0.037], ["Ge", 0.8802, 0.131, 0.0375], ["Si", 0.6142, 0.8815, 0.0471], ["Ge", 0.8825, 0.629, 0.0389], ["Si", 0.9464, 0.2463, 0.9826], ["Ge", 0.2959, 0.9642, 0.994], ["Si", 0.0252, 0.7271, 0.997], ["Ge", 0.224, 0.5097, 0.0098], ["Si", 0.5155, 0.2209, 0.9963], ["Ge", 0.7226, 0.0142, 0.0065], ["Si", 0.4991, 0.7641, 0.0072], ["Ge", 0.7617, 0.482, 0.0025], ["O", 0.5042, 0.408, 0.5683], ["Ta", 0.9848, 0.0003, 0.8503], ["O", 0.7436, 0.5359, 0.9512], ["O", 0.8053, 0.3139, 0.8984], ["Ta", 0.2013, 0.6632, 0.8583], ["Ta", 0.5913, 0.5505, 0.5687], ["O", 0.9571, 0.6112, 0.749], ["O", 0.1404, 0.9747, 0.8318], ["O", 0.3753, 0.8298, 0.6779], ["Ta", 0.6435, 0.4483, 0.7528], ["O", 0.0618, 0.3059, 0.9594], ["O", 0.8002, 0.4722, 0.7951], ["O", 0.8383, 0.0796, 0.7332], ["O", 0.6196, 0.1248, 0.9845], ["O", 0.6131, 0.0449, 0.8317], ["O", 0.2756, 0.7825, 0.4446], ["Ta", 0.3909, 0.22, 0.9069], ["Ta", 0.8873, 0.6217, 0.613], ["O", 0.0174, 0.7096, 0.5853], ["O", 0.3201, 0.1965, 0.5776], ["O", 0.002, 0.4927, 0.6024], ["O", 0.9043, 0.3628, 0.7304], ["O", 0.7266, 0.7119, 0.4461], ["Ta", 0.146, 0.4085, 0.9255], ["Al", 0.8431, 0.4347, 0.9257], ["O", 0.458, 0.9572, 0.4395], ["Al", 0.8521, 0.65, 0.7107], ["O", 0.7687, 0.9199, 0.9693], ["O", 0.2629, 0.9658, 0.7303], ["O", 0.4582, 0.9202, 0.6024], ["O", 0.5552, 0.6686, 0.9066], ["O", 0.2366, 0.0134, 0.4793], ["O", 0.4176, 0.3346, 0.8707], ["Ta", 0.3664, 0.092, 0.7335], ["Ta", 0.8822, 0.3636, 0.4629], ["O", 0.6008, 0.6993, 0.9819], ["O", 0.8361, 0.5591, 0.8787], ["O", 0.9906, 0.8454, 0.7642], ["O", 0.647, 0.6924, 0.8365], ["O", 0.6867, 0.8843, 0.771], ["O", 0.22, 0.2695, 0.9063], ["Ta", 0.1365, 0.5511, 0.5735], ["Ta", 0.5636, 0.3905, 0.6621], ["O", 0.8088, 0.7707, 0.6246], ["Ta", 0.3783, 0.8111, 0.5642], ["O", 0.5379, 0.1402, 0.9033], ["O", 0.2397, 0.7121, 0.5718], ["O", 0.4367, 0.2665, 0.9587], ["O", 0.205, 0.2332, 0.4411], ["Al", 0.3543, 0.9362, 0.903], ["O", 0.873, 0.8821, 0.4145], ["O", 0.787, 0.2429, 0.4415], ["Al", 0.1233, 0.8259, 0.5947], ["Ta", 0.8453, 0.9287, 0.7578], ["O", 0.5917, 0.5205, 0.6329], ["O", 0.6036, 0.4567, 0.8649], ["Ta", 0.2033, 0.8447, 0.691], ["O", 0.1001, 0.1782, 0.617], ["O", 0.8704, 0.9842, 0.8095], ["O", 0.9647, 0.1516, 0.8681], ["O", 0.7988, 0.4607, 0.4981], ["Ta", 0.118, 0.1323, 0.472], ["O", 0.4913, 0.688, 0.577], ["O", 0.7588, 0.5598, 0.5825], ["O", 0.6277, 0.9068, 0.6688], ["O", 0.9055, 0.144, 0.9511], ["O", 0.2583, 0.4656, 0.9591], ["Ta", 0.0009, 0.0639, 0.6463], ["Ta", 0.4957, 0.7373, 0.8631], ["O", 0.4016, 0.8437, 0.9829], ["O", 0.8449, 0.0061, 0.6494], ["O", 0.765, 0.0274, 0.8975], ["O", 0.394, 0.6049, 0.8484], ["Al", 0.7801, 0.8688, 0.6613], ["O", 0.6094, 0.5788, 0.5169], ["O", 0.9892, 0.509, 0.9263], ["Al", 0.6745, 0.6763, 0.9394], ["O", 0.1546, 0.6737, 0.8065], ["O", 0.196, 0.209, 0.8179], ["O", 0.3753, 0.0568, 0.7917], ["O", 0.0876, 0.9771, 0.683], ["O", 0.1142, 0.1309, 0.5311], ["O", 0.9897, 0.2507, 0.4845], ["O", 0.4386, 0.3157, 0.6379], ["Al", 0.0735, 0.7117, 0.765], ["O", 0.3731, 0.3811, 0.4134], ["O", 0.3405, 0.4181, 0.8037], ["O", 0.263, 0.4494, 0.5898], ["Al", 0.85, 0.1688, 0.9051], ["Ta", 0.6859, 0.5591, 0.464], ["Al", 0.4564, 0.4542, 0.8391], ["Ta", 0.4749, 0.9418, 0.655], ["O", 0.1289, 0.6195, 0.4107], ["O", 0.2985, 0.0075, 0.9439], ["O", 0.1912, 0.5086, 0.8787], ["O", 0.9465, 0.2063, 0.6744], ["O", 0.8496, 0.363, 0.9767], ["O", 0.2427, 0.9323, 0.5761], ["O", 0.3114, 0.7936, 0.8802], ["O", 0.6187, 0.1088, 0.4123], ["Ta", 0.22, 0.3303, 0.7842], ["O", 0.9653, 0.9141, 0.8946], ["O", 0.0446, 0.9678, 0.6012], ["O", 0.8933, 0.5917, 0.6664], ["O", 0.3336, 0.0688, 0.8737], ["O", 0.0017, 0.4387, 0.4332], ["O", 0.1059, 0.513, 0.5265], ["Ta", 0.1838, 0.0999, 0.5766], ["O", 0.3983, 0.8504, 0.5145], ["O", 0.5216, 0.4346, 0.713], ["O", 0.8294, 0.8118, 0.7079], ["O", 0.4694, 0.8349, 0.813], ["Al", 0.3418, 0.9021, 0.4676], ["Al", 0.6144, 0.0257, 0.8826], ["Ta", 0.5455, 0.9651, 0.7918], ["O", 0.5287, 0.0457, 0.7414], ["O", 0.2865, 0.2434, 0.7408], ["Al", 0.2644, 0.0711, 0.829], ["O", 0.7252, 0.5713, 0.7273], ["O", 0.0771, 0.4172, 0.783], ["O", 0.7915, 0.7524, 0.9141], ["O", 0.1641, 0.7903, 0.6428], ["Al", 0.939, 0.6642, 0.912], ["O", 0.7695, 0.4724, 0.4274], ["O", 0.7036, 0.2906, 0.6704], ["Al", 0.9361, 0.4638, 0.7674], ["Ta", 0.7201, 0.5399, 0.8414], ["O", 0.1654, 0.7236, 0.7239], ["O", 0.6899, 0.2882, 0.7481], ["Al", 0.3756, 0.3417, 0.5909], ["O", 0.9751, 0.7559, 0.9542], ["Al", 0.84, 0.9016, 0.9265], ["O", 0.5362, 0.5279, 0.4394], ["O", 0.0265, 0.0438, 0.4366], ["O", 0.5588, 0.4862, 0.7968], ["Ta", 0.8205, 0.239, 0.7085], ["O", 0.5117, 0.901, 0.89], ["O", 0.1315, 0.6295, 0.9919], ["O", 0.0572, 0.7048, 0.8792], ["O", 0.4072, 0.0813, 0.6778]]}, "definitions": "The barrier for holes is the channel's valence edge less the insulator's, and that for electrons is the insulator's conduction edge less the channel's. By our own rule, the glass's valence edge passes over one filled level for every 20 anions, which in oxides usually puts it 0.2 to 0.7 eV under the highest, and with nitrogen can put it further. Its conduction edge passes over up to as many empty levels that are spread over fewer than ten atoms.", "run_times": ["r²SCAN and HSE06 on the channel's crystal in our DFT code (8 atoms): 40 s on 16 vCPUs (AMD EPYC).", "melt, quench and vibrations of the glass with PET-MAD, 6 runs (105 atoms): 1,544 to 1,998 s each on 4 vCPUs (AMD EPYC, Intel Xeon).", "r²SCAN relaxation of the glass in our DFT code, 6 runs (105 atoms): 143 to 488 s each on 16 vCPUs (AMD EPYC).", "levels of the glass in our DFT code, once with HSE06 and twice with dielectric-dependent PBE0, 6 runs (105 atoms): 181 to 343 s each on 16 vCPUs (AMD EPYC).", "melt and quench of the insulator on the channel with PET-MAD, 10 runs (228 atoms): 685 to 3,094 s each on 16 vCPUs (AMD EPYC, Intel Xeon).", "r²SCAN relaxation of the stack in our DFT code, 10 runs (228 atoms): 155 to 822 s each on 16 vCPUs (AMD EPYC, Intel Xeon)."]}